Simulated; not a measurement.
{"formula": "BaSeF6", "space_group": "R-3m", "property": "infrared spectrum", "method": {"name": "r²SCAN, from the harmonic vibrations at Γ and the Born charges", "program": "dft", "known_error": "In our tests of r²SCAN on 200 measured infrared and Raman lines of 41 crystals, half of the frequencies were within 1.6% and nine in ten within 7%, soft ones worst, but no intensity was compared with a measurement."}, "notes": ["By symmetry, the optical modes are 2A1g + 3Eg, seen in Raman spectra alone; 3A2u + 4Eu, seen in infrared spectra alone; and A1u + A2g, seen in neither.", "Only a few kinds of bond are examined in naming a mode's motion, so it may also stretch others.", "The lines are at their harmonic, transverse frequencies, and a negative one is imaginary. Stability away from Γ wasn't calculated. Intensities are areas, averaged over directions and for a mole of the formula as it's written. A relative one has the largest as 100, and is null where symmetry forbids the line. Brackets give the direction of the field that is absorbed. Only the main shares of the kinetic energy are given.", "The remaining notes are on the crystal's structure and ground state.", "The gap of a halide in r²SCAN is typically 25 to 35% too narrow, by our tests."], "caution": "Some of these results are doubtful; see the notes after them.", "structure": {"cell": {"a": 5.311, "c": 15.208}, "sites": [["Ba", "3a", 0, 0, 0], ["Se", "3b", 0, 0, 0.5], ["F", "18h", 0.1667, 0.8333, 0.4225]], "relaxed_in": "r²SCAN", "starting_structure": "a calculated one from the Alexandria database"}, "values": {"infrared_active_lines": 7, "strongest_line_cm-1": null, "as_calculated_for_the_unstable_structure": {"strongest_line_cm-1": 372, "its_intensity_km_per_mol": 1444, "total_intensity_km_per_mol": 2921, "highest_polar_longitudinal_frequency_cm-1": 561, "lines": [{"frequency_cm-1": -159, "symmetry": "Eu (⊥ c)", "relative_intensity": 12, "raman_active": false, "kinetic_energy": "F 98%", "motion": "bends SeF₆ groups"}, {"frequency_cm-1": -116, "symmetry": "A2g", "relative_intensity": null, "raman_active": false, "kinetic_energy": "F 100%", "motion": "turns SeF₆ groups"}, {"frequency_cm-1": 46, "symmetry": "A2u (∥ c)", "relative_intensity": 13, "raman_active": false, "kinetic_energy": "Ba 57%, F 34%"}, {"frequency_cm-1": 46, "symmetry": "Eu (⊥ c)", "relative_intensity": 16, "raman_active": false, "kinetic_energy": "Ba 58%, F 27%, Se 15%"}, {"frequency_cm-1": 62, "symmetry": "Eg", "relative_intensity": null, "raman_active": true, "kinetic_energy": "F 100%", "motion": "turns SeF₆ groups"}, {"frequency_cm-1": 64, "symmetry": "A1u", "relative_intensity": null, "raman_active": false, "kinetic_energy": "F 100%", "motion": "bends SeF₆ groups"}, {"frequency_cm-1": 205, "symmetry": "Eu (⊥ c)", "relative_intensity": 0, "raman_active": false, "kinetic_energy": "F 95%", "motion": "bends SeF₆ groups"}, {"frequency_cm-1": 239, "symmetry": "Eg", "relative_intensity": null, "raman_active": true, "kinetic_energy": "F 100%", "motion": "bends SeF₆ groups"}, {"frequency_cm-1": 258, "symmetry": "A2u (∥ c)", "relative_intensity": 1, "raman_active": false, "kinetic_energy": "F 79%, Se 21%", "motion": "bends SeF₆ groups"}, {"frequency_cm-1": 269, "symmetry": "A1g", "relative_intensity": null, "raman_active": true, "kinetic_energy": "F 100%", "motion": "bends SeF₆ groups"}, {"frequency_cm-1": 372, "symmetry": "Eu (⊥ c)", "relative_intensity": 100, "raman_active": false, "kinetic_energy": "Se 55%, F 45%", "motion": "stretches Se–F antisymmetrically"}, {"frequency_cm-1": 406, "symmetry": "A2u (∥ c)", "relative_intensity": 60, "raman_active": false, "kinetic_energy": "F 53%, Se 46%", "motion": "stretches Se–F antisymmetrically"}, {"frequency_cm-1": 419, "symmetry": "Eg", "relative_intensity": null, "raman_active": true, "kinetic_energy": "F 100%", "motion": "stretches Se–F antisymmetrically"}, {"frequency_cm-1": 566, "symmetry": "A1g", "relative_intensity": null, "raman_active": true, "kinetic_energy": "F 100%", "motion": "stretches Se–F symmetrically"}]}}, "ground_state": {"method": "r²SCAN", "program": "dft", "energy_above_hull_meV_per_atom": 139, "magnetic_order": "none"}, "notes_on_the_results": {"notes": ["No line or strength counts as a value, since the structure is unstable.", "The Born charges, as means over directions and each element's atoms, are 2.70 for Ba, 4.52 for Se and −1.20 for F. A line's dipole needn't follow from the mean Born charges, since their principal values run from −2.39 to −0.49 for F.", "An imaginary frequency means that in r²SCAN the crystal would distort along that vibration. Moving the atoms along the vibration at 159i cm⁻¹ would lower the space group to Cm or C2, or further, depending on how its components are combined.", "The remaining notes are on the crystal's structure and ground state.", "Another structure of this formula, one from Alexandria in space group R-3m too but with its atoms arranged differently, lies 95 meV per atom below the crystal."]}, "run_times": {"this_property": ["r²SCAN DFPT Γ-point phonons, permittivity and Born charges with their ground state (8 atoms, 108 k-points, further k-points of its own for the field's response): 11 s on 16 vCPUs (Intel Xeon)."]}}